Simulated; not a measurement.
{"formula": "ZnScInTe3", "space_group": "Pnma", "property": "orbital make-up of the electronic states", "method": {"name": "r²SCAN+rVV10, with Löwdin's projections of the states", "program": "our DFT code", "known_error": "In our tests on 61 crystals, our DFT code and VASP agreed within 0.05 eV on a centre and 1 point on a share nine times in ten, but another choice of orbitals often changes a share by 10 to 60% of itself, and typically moves a centre by 0.1 eV, or by 0.3 for an early metal's d and 0.7 for a metal's p."}, "notes": ["Our DFT code projects the states on free atoms' orbitals, made orthogonal by Löwdin's method, and our own script averages over energy, so counts and shares are approximate.", "A shell's centre is the mean energy of the middle 80% of its filled states, over all its element's atoms, and its marks are the means around their 10% and 90% points. Its count includes its share of the bonds, so a formally empty shell has one too.", "In our tests against measurement (in arXiv:1505.05245 and arXiv:2007.11150), r²SCAN put the d states of Zn and Cd 1.6 to 3.2 eV too high.", "Energies are from the valence-band top, and states are counted down to −17 eV. A shell may have gaps between its marks, so its centre is a mean and needn't be a level. Weight in a distant band can pull a mark far out, and the centre too.", "The shares of the highest filled and the lowest empty state are means over any states that are degenerate with them. Those within 0.3 eV can differ, since a flatter band nearby can outweigh that state.", "The rest of the states lies in shells that aren't named, such as most elements' outer s, or in no orbital, as between the atoms. Most metals' empty p shells aren't projected on, so their neighbours' counts and shares take in part of that weight.", "The d shell of Sc is wide enough to take in part of the neighbours' states, so its weight in the filled states can be too high.", "These states are calculated without spin–orbit coupling, which would split In 5p and Te 5p.", "The remaining notes are on the crystal's structure and ground state.", "Without spin–orbit coupling, a narrow gap in r²SCAN+rVV10 of a compound of Sb, Te, Hg or Tl can be too wide as well as too narrow."], "structure": {"cell": {"a": 11.029, "b": 4.194, "c": 14.915}, "sites": [["Zn", "4c", 0.2454, 0.25, 0.2149], ["Sc", "4c", 0.0069, 0.25, 0.749], ["In", "4c", 0.2588, 0.25, 0.5076], ["Te", "4c", 0.0475, 0.25, 0.1173], ["Te", "4c", 0.2562, 0.25, 0.8254], ["Te", "4c", 0.4406, 0.25, 0.1153]], "relaxed_in": "r²SCAN+rVV10", "starting_structure": "a calculated one from the Open Quantum Materials Database"}, "values": {"filled_shells": {"Zn 3d": {"electrons_per_atom": 10.0, "centre_eV": -7.56, "lower_mark_eV": -7.7, "upper_mark_eV": -7.5}, "Sc 3d": {"electrons_per_atom": 1.7, "centre_eV": -2.55, "lower_mark_eV": null, "upper_mark_eV": -1.1}, "In 5s": {"electrons_per_atom": 1.9, "centre_eV": -3.67, "lower_mark_eV": -5.9, "upper_mark_eV": -0.8}, "In 5p": {"electrons_per_atom": 1.1, "centre_eV": null, "lower_mark_eV": null, "upper_mark_eV": -1.8}, "Te 5s": {"electrons_per_atom": 1.8, "centre_eV": -11.34, "lower_mark_eV": -12.0, "upper_mark_eV": -8.3}, "Te 5p": {"electrons_per_atom": 4.7, "centre_eV": -2.75, "lower_mark_eV": -5.1, "upper_mark_eV": -1.2}}, "shares_within_0.3_eV_of_the_valence_band_top_percent": {"Te 5p": 61, "In 5s": 25, "Sc 3d": 6, "Te 5s": 2, "In 5p": 1, "the rest": 4}, "shares_within_0.3_eV_of_the_conduction_band_bottom_percent": {"Sc 3d": 68, "In 5p": 14, "Te 5p": 7, "Te 5s": 1, "In 5s": 1, "the rest": 10}, "shares_of_the_highest_filled_state_percent": {"Te 5p": 67, "In 5s": 25, "Te 5s": 2, "Sc 3d": 2, "the rest": 4}, "shares_of_the_lowest_empty_state_percent": {"Sc 3d": 48, "In 5p": 29, "Te 5p": 8, "the rest": 15}}, "ground_state": {"method": "r²SCAN+rVV10", "program": "our DFT code", "energy_above_hull_meV_per_atom": 40, "magnetic_order": "none"}, "notes_on_the_results": {"notes": ["Part of In 5p lies far down, among the s bands, which pull its lower mark down to −11.5 eV, and can pull its centre too, which comes out at −4.82 eV, so neither is given as a value.", "Part of Sc 3d lies far down, among the s bands, which pull its lower mark down to −7.4 eV, so that isn't given as a value."]}, "run_times": {"this_property": ["Our DFT code, r²SCAN+rVV10 single point with density of states (24 atoms, 63 k-points, 260-point k-mesh for the density of states): 1.7 min on 16 vCPUs (AMD EPYC)."]}}